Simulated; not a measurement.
{"step": "AlCl* → Al* + Cl*", "face": "Ni₂Al₃(10-11)", "about": "Part of a network of reactions for the thermal atomic layer deposition of Ni2Al3 on itself. The slab was cut from the crystal at rev-vdW-DF2's lattice (a = 4.023, c = 4.895 Å), and is 8.5 Å thick, with its lowest 56% of atoms held and Al outermost. In rev-vdW-DF2 it had the lowest surface energy of 27 endings of 9 low-index faces that aren't polar, each in its smallest cell, at chemical potentials midway between those of the film's equilibria with its two neighbouring solids. In rev-vdW-DF2's tests of this slab with Cl, CO and an adatom, a finer k-mesh than the energies' moved an energy of adsorption by up to 0.01 eV (0.9%), a wider cell (where the site was the same) by 0.01 eV (0.9%), and more held layers by 0.04 eV (2.9%), where the percentages are of those energies' mean size.", "method": "Plane-wave PAW DFT in our DFT code. rev-vdW-DF2 made the structures and vibrations, from starts that learned potentials proposed, and r²SCAN+rVV10, optB88-vdW and RPBE are single points on those structures. optB88-vdW is close kin to rev-vdW-DF2, so their agreement shows little, and RPBE has no dispersion, so it binds large fragments too weakly. A star marks what is adsorbed. Each fragment is alone in its cell on a clean face, where a film that grows is crowded and rough. Energies are electronic, with no zero-point energy unless they say so. The slab is Al60Ni30, with its lowest 50 atoms held, in a cell of 1.21 nm² by 25 Å, with a dipole correction. Its k-mesh is 2×2 shifted for structures and 3×3 for energies, which are extrapolated from a Gaussian smearing of 0.2 eV. Each energy had a search for lower electronic states. rev-vdW-DF2's also tested for a magnet, and the other methods have spin only where it found one. Wavenumbers are with the slab held still, so by the reduced mass the stretch of a bond to one of its atoms is too low, by up to about half where that atom is much the lighter. Reactants and products are each at their lowest found, and apart, from runs that aren't among those timed here. Free molecules and solids were relaxed in rev-vdW-DF2 too, in cells and meshes of their own, and each method has one cutoff for them and the slab. Atoms count as bonded within 1.22 times the sum of their covalent radii plus 0.1 Å, and hollows of different stacking aren't told apart.", "search": "The learned potential PET-MAD began 18 scans and 40 guesses with the bonds half made, and refined the lowest, which it also tried at 24 other places. Another learned potential climbed from 32 copies of the lowest tops. DFT tried 4 of the lowest paths, and a lower one may exist. Moves between sites and conformers are taken to be faster than the step. One calculator jumped between all these structures, which is the likely cause of any warning on its trajectory's energy.", "known_errors": ["Against 15 barriers of small molecules on Ru, Rh, Ir and NiAl, derived from measurements (three are those of functionals that match molecular beams, one of them RPBE), the mean absolute error was 0.41 eV (46% of the mean size) in rev-vdW-DF2, 0.50 (55%) in r²SCAN+rVV10, 0.35 (39%) in optB88-vdW and 0.16 (18%) in RPBE. On average rev-vdW-DF2 put the 7 from the gas 0.56 eV (77%) too low, the 5 splittings on the surface 0.29 eV (31%) too low and the 3 recombinations 0.28 eV (22%) too high. In rev-vdW-DF2, 29 differences between them of over 0.2 eV (0.87 on average) were 58% off, and 86% had the right sign. So rev-vdW-DF2 missed our pass mark (0.2 eV and 25%, with differences under 50% off and 85% right in sign). RPBE met it. Trends between faces are barely tested. No measured case had a halogen, a precursor or a large ligand, or was on Mo or a silicide.", "In all 26 whole reactions that were checked against tabulated enthalpies (of metal halides, carbonyls and RuO₄), all four methods put the way from the gaseous precursor to the film too far uphill, by a mean 1.6 to 1.9 eV a molecule (47% to 57% of the mean size). Their spread doesn't show this error, and how it's shared among the steps is unknown.", "A random 162 steps were searched again on PET-MAD alone, about three times as hard and from another seed. In rev-vdW-DF2 its top was over 0.1 eV lower (about 14% of a typical barrier) in 24, and that much higher in 11. Only 10 of the lower ones were converged saddles that lead to the products, and those were at most 0.5 eV lower.", "As a test of the program alone, VASP made r²SCAN+rVV10 single points on the same structures for 1099 steps of smaller fragments without spin. Its barriers differed from our DFT code's by a mean 0.004 eV (0.6% of their mean size), and by at most 0.03."], "outcome": "The top is a saddle that was converged on DFT's forces, with a negative curvature along its mode. DFT relaxations from its two sides gave the structures before and after it. Those could stop at 0.05 eV/Å, so either may be a shelf and no true minimum.", "top_above_the_reactants_eV": {"rev-vdW-DF2": 0.41, "r²SCAN+rVV10": 0.52, "optB88-vdW": 0.39, "RPBE": 0.69, "range": "0.30 eV, 60% of their mean size (0.13 eV without RPBE)"}, "top_above_the_free_molecule_eV": {"rev-vdW-DF2": -1.81, "r²SCAN+rVV10": -2.08, "optB88-vdW": -1.8, "RPBE": -1.42, "range": "0.66 eV, 37% of their mean size (0.28 eV without RPBE)", "signs": "agree"}, "reaction_energy_eV": {"rev-vdW-DF2": -0.33, "r²SCAN+rVV10": -0.34, "optB88-vdW": -0.32, "RPBE": -0.12, "range": "0.22 eV, 79% of their mean size (0.02 eV without RPBE)", "signs": "agree"}, "rates": {"about": "By transition-state theory, at kT/h over the highest in free energy of the top and the two sides, with no tunnelling, diffusion or count of equivalent paths. Where two fragments meet, a constant is per site, and is to be multiplied by both coverages. The adsorbate's atoms vibrate harmonically on a rigid slab, with imaginary modes and those under 50 cm⁻¹ raised to that, which understates the entropy of what is loosely bound.", "°C": [200, 300, 400], "forward": {"rev-vdW-DF2_zero_point_change_to_the_top_eV": -0.02, "rev-vdW-DF2_prefactor_over_the_top_at_300_°C_per_s": "2.1e+12", "log10_rate_constant_per_s": {"rev-vdW-DF2": [8.2, 8.9, 9.4], "r²SCAN+rVV10": [6.9, 7.9, 8.6], "optB88-vdW": [8.3, 9.0, 9.5], "RPBE": [5.1, 6.4, 7.3], "range": [3.2, 2.6, 2.2], "range_without_RPBE": [1.4, 1.1, 0.9]}}, "backward": {"rev-vdW-DF2_zero_point_change_to_the_top_eV": -0.01, "rev-vdW-DF2_prefactor_over_the_top_at_300_°C_per_s": "5.9e+12", "log10_rate_constant_per_s": {"rev-vdW-DF2": [5.0, 6.4, 7.4], "r²SCAN+rVV10": [3.7, 5.3, 6.4], "optB88-vdW": [5.3, 6.6, 7.5], "RPBE": [4.3, 5.8, 6.8], "range": [1.6, 1.3, 1.1], "range_without_RPBE": [1.6, 1.3, 1.1]}}, "from_the_gas": {"about": "Of an ideal gas that is trapped at every collision, and then either leaves or takes this step, on 15 sites a nm².", "collisions_per_site_and_s_at_10_Pa": [10000.0, 9300.0, 8600.0], "log10_chance_per_collision": {"rev-vdW-DF2": [0.0, 0.0, 0.0], "r²SCAN+rVV10": [0.0, 0.0, 0.0], "optB88-vdW": [0.0, 0.0, 0.0], "RPBE": [0.0, 0.0, 0.0], "range": [0.0, 0.0, 0.0], "range_without_RPBE": [0.0, 0.0, 0.0]}}}, "in_rev-vdW-DF2": {"apart": {"AlCl*": "Al to 4 Al", "Al*": "Al to 4 Al", "Cl*": "Cl to 2 Al"}, "along_the_path": {"before": {"eV_against_the_top_on_the_structures_mesh": -0.05, "parting_Al1–Cl2_Å": 2.43, "bonded": "Al to 4 Al; Cl to 1 Al"}, "top": {"eV_against_the_top_on_the_structures_mesh": 0.0, "parting_Al1–Cl2_Å": 3.09, "bonded": "Al to 4 Al; Cl to 1 Al"}, "after": {"eV_against_the_top_on_the_structures_mesh": -0.44, "parting_Al1–Cl2_Å": 4.29, "bonded": "Al to 4 Al; Cl to 1 Al"}}, "at_the_top": {"bonds_to_the_slab_Å": {"Al1–Al(s)": [2.61, 2.67, 2.68, 2.81], "Cl2–Al(s)": [2.28]}, "bader_charge_e": -0.63, "bader_charges_e": {"Al1": 0.2, "Cl2": -0.84}, "work_function_eV": {"clean": 3.87, "with_it": 4.38}, "largest_move_of_a_slab_atom_Å": 0.38, "wavenumbers_cm-1": "16 44 152 167 207 243", "structure_Å": "Al1 0.00 0.00 1.98; Cl2 -1.64 -2.60 2.30; Al(s) -1.70 0.75 0.06; Al(s) 1.48 -1.15 0.07; Al(s) 0.96 1.59 0.15; Al(s) -1.11 -1.87 0.20"}}, "notes": ["No barrier was sought between the gas and its adsorbed state."], "doubts": ["Some of these results are doubtful; see the notes after them."], "notes_on_the_results": {"doubts": ["On a rigid slab the saddle has no imaginary mode, so its lowest one is left out of the rates."]}, "run_times": ["a search for a fragment's poses with the learned potential PET-MAD (92 atoms): 206 s on 16 vCPUs (Intel Xeon).", "a search for a step's saddles with the learned potential PET-MAD (92 atoms): 581 s on 16 vCPUs (Intel Xeon).", "rev-vdW-DF2 search for a saddle and its ends in our DFT code, with the learned potential PET-MAD choosing the steps, 2 runs (92 atoms): 340 to 720 s each on 16 vCPUs (AMD EPYC).", "rev-vdW-DF2 relaxation of a slab in our DFT code (90 atoms): 31 s on 16 vCPUs (AMD EPYC).", "rev-vdW-DF2 single point on a slab in our DFT code, with a search for lower electronic states, 3 runs (90 to 92 atoms): 43 to 650 s each on 16 vCPUs (Intel Xeon).", "r²SCAN+rVV10 single point on a slab in our DFT code, with a search for lower electronic states, 2 runs (90 to 92 atoms): 135 to 163 s each on 16 vCPUs (AMD EPYC).", "optB88-vdW single point on a slab in our DFT code, with a search for lower electronic states, 2 runs (90 to 92 atoms): 32 to 42 s each on 16 vCPUs (AMD EPYC).", "RPBE single point on a slab in our DFT code, with a search for lower electronic states, 2 runs (90 to 92 atoms): 42 to 98 s each on 16 vCPUs (AMD EPYC, Intel Xeon).", "searches for saddles and their ends with a learned potential, and not DFT (92 atoms): 10 s on one shared H100.", "rev-vdW-DF2 force constants of an adsorbate by finite differences in our DFT code (92 atoms): 331 s on 16 vCPUs (Intel Xeon)."]}